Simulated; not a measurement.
{"formula": "Ba5In4", "space_group": "C2/m", "property": "relaxed structure and formation energy", "method": {"name": "r²SCAN", "program": "dft", "known_error": "On alloys and other crystals with few anions or none in our tests, it missed measured formation enthalpies by 0.05 eV per atom and volumes by 1.5% on average. Its competing phases and elements may have used any of our builds. Put on one zero, their energies agreed within 0.13 meV per atom in nine of ten, but about one magnetic run in fifty ended in another state."}, "notes": ["The hull is built from a list of measured and predicted phases of these elements, in the same method. Most of those were relaxed by a learned potential and then loosely by DFT, which in a few left the potential's cell as it was.", "The states at the Fermi level are averaged over about 0.1 eV.", "A label such as Ba1 counts that element's sites, in the structure's order.", "The formation energy is relative to bcc Ba and tetragonal In.", "Our list of phases has no other structure of this formula, so none was compared."], "values": {"formation_energy_eV_per_atom": -0.5, "energy_above_hull_meV_per_atom": 32, "cohesive_energy_eV_per_atom": 2.7, "band_gap_eV": 0.0, "states_at_fermi_level_per_eV_per_atom": 0.73, "unenhanced_sommerfeld_coefficient_mJ_per_K2_per_mol_of_atoms": 1.71, "density_g_per_cm3": 5.09, "volume_Å3_per_atom": 41.53, "magnetic_order": "none", "dimensions_of_bonding": 3, "is_polar": false, "nearest_neighbours_Å": {"In–In": 2.87, "Ba–In": 3.49}, "neighbours": {"Ba1": "6 In (4 at 3.74 and 2 at 4.26 Å) and 8 Ba (4 at 4.05, 2 at 4.29 and 2 at 4.55 Å)", "Ba2": "7 In at 3.49 to 4.31 Å and 7 Ba at 3.94 to 4.55 Å", "Ba3": "6 In at 3.59 to 3.87 Å and 6 Ba at 4.05 to 4.45 Å", "In1": "1 In at 2.87 Å and 9 Ba (6 at 3.59 to 3.74 and 3 at 4.26 to 4.31 Å)", "In2": "2 In at 2.87 and 2.91 Å (139° apart) and 7 Ba at 3.49 to 3.97 Å"}, "lowest_mixture_of_other_formulas": [{"formula": "BaIn", "space_group": "Cmcm", "share_of_atoms": 0.745, "formation_energy_eV_per_atom": -0.579, "structure_is_from": "the Materials Project"}, {"formula": "Ba28In11", "space_group": "Imm2", "share_of_atoms": 0.255, "formation_energy_eV_per_atom": -0.395, "structure_is_by_analogy": true}], "energy_above_that_mixture_meV_per_atom": 32}, "structure": {"cell": {"a": 11.292, "b": 5.821, "c": 12.063, "beta": 109.46}, "sites": [["Ba", "2a", 0, 0, 0], ["Ba", "4i", 0.1046, 0, 0.398], ["Ba", "4i", 0.2666, 0, 0.8165], ["In", "4i", 0.4001, 0, 0.142], ["In", "4i", 0.4074, 0, 0.3823]], "relaxed_in": "r²SCAN", "before_relaxation": {"source": "a calculated one from the Alexandria database", "space_group": "C2/m", "cell": {"a": 11.23, "b": 5.884, "c": 12.02, "beta": 108.85}, "sites": [["Ba", "2a", 0, 0, 0], ["Ba", "4i", 0.1073, 0, 0.3999], ["Ba", "4i", 0.2694, 0, 0.8098], ["In", "4i", 0.3889, 0, 0.1299], ["In", "4i", 0.4106, 0, 0.3791]]}}, "notes_on_the_results": {"notes": ["DFT reaches this structure both by itself and after a learned potential has taken the relaxation's first steps. No distortion of lower symmetry was looked for, except any that an order of spins or orbitals brings, so the crystal may be unstable against one.", "No lower state came from starting with parallel or opposed spins."]}, "run_times": {"relaxation_and_ground_state": ["The learned potential PET-MAD, first guess at the structure, which DFT may not use (9 atoms): 11 s on 4 vCPUs (Intel Xeon).", "r²SCAN single point, 3 runs (9 atoms): from 9 s (100 k-points, light settings) to 27 s (24 k-points, spin-polarised) on 4 vCPUs (AMD EPYC), summing to 59 s.", "r²SCAN single point, 7 runs (spin-polarised, light settings): from 8 s to 18 s (both of those: 9 atoms, 100 k-points) on 16 vCPUs (AMD EPYC), summing to 84 s.", "r²SCAN relaxation, 5 runs (9 atoms): from 7 s (50 k-points, 4 steps) to 63 s (120 k-points, spin-polarised, 9 steps) on 16 vCPUs, summing to 2.5 min.", "r²SCAN single point with band energies (9 atoms, 128 k-points, bands at 164 k-points): 13 s on 16 vCPUs (AMD EPYC).", "Together these used 71 vCPU-minutes."]}}